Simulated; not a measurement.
{"formula": "PbBi2Te2S2", "space_group": "R-3m", "property": "effective masses", "method": {"name": "r²SCAN+rVV10 without spin–orbit coupling or phonons, as the bare bands' conductivity masses, averaged over each edge's carriers at 300 K", "program": "The DFT code and BoltzTraP2 26.3.1", "known_error": "In our tests on two lead chalcogenides, of whose gaps spin–orbit coupling takes much, masses without it were about four times the measured ones or more."}, "notes": ["A carrier's mass is the harmonic mean over directions.", "The distance to the next band is the least at one k-point, among the states within 0.1 eV of the edge.", "Coordinates of k are in the reciprocal axes of the conventional cell.", "The remaining notes are on the crystal's structure and ground state.", "The ground state's two gaps alone don't show whether spin–orbit coupling has inverted the bands.", "Without spin–orbit coupling, the gap in r²SCAN+rVV10 of a compound of Pb, Bi or Po can be far wider than the real one, as it is in PbTe and Bi₂Te₃.", "With spin–orbit coupling a gap in r²SCAN+rVV10 is usually too narrow, unless the bands are inverted, so it needn't be nearer the real one than the gap without."], "caution": "Some of these results are doubtful; see the notes after them.", "values": {"electron_mass_mₑ": 0.15, "electron_masses_by_direction_mₑ": {"in the ab plane": 0.12, "along c": 0.26}, "electron_density_of_states_mass_mₑ": 0.14, "effective_density_of_conduction_states_at_300_K_per_cm3": 1.4e+18, "conduction_bottom_at": "zone-boundary point k = (0, 0, 1.5)", "distance_to_the_next_conduction_band_eV": 0.86, "hole_mass_mₑ": 0.25, "hole_masses_by_direction_mₑ": {"in the ab plane": 0.24, "along c": 0.29}, "hole_density_of_states_mass_mₑ": 0.23, "effective_density_of_valence_states_at_300_K_per_cm3": 2.7e+18, "valence_top_at": "zone-boundary point k = (0, 0, 1.5)", "distance_to_the_next_valence_band_eV": 0.7}, "structure": {"cell": {"a": 4.242, "c": 40.772}, "sites": [["Pb", "3a", 0, 0, 0], ["Bi", "6c", 0, 0, 0.4177], ["Te", "6c", 0, 0, 0.1279], ["S", "6c", 0, 0, 0.2919]], "relaxed_in": "r²SCAN+rVV10", "starting_structure": "a calculated one from the Open Quantum Materials Database"}, "ground_state": {"method": "r²SCAN+rVV10", "program": "dft", "energy_above_hull_meV_per_atom": 0, "magnetic_order": "none"}, "notes_on_the_results": {"notes": ["Spin–orbit coupling, which is left out, takes much of HSE06's gap, so the real masses may be far from these, and even several times lighter.", "With spin–orbit coupling HSE06 leaves little or no gap, so the real crystal may be a semimetal without these band edges."]}, "run_times": {"this_property": ["r²SCAN+rVV10 single point with band energies (7 atoms, 64 k-points, bands at 30 k-points): 10 s on 4 vCPUs (Intel Xeon).", "r²SCAN+rVV10 single point with band energies, 5 runs (7 atoms, 64 k-points): from 7 s (bands at 121 k-points) to 20 s (bands at 265 k-points) on 16 vCPUs (Intel Xeon), summing to 61 s.", "BoltzTraP2, band interpolation and Boltzmann transport (7 atoms, 2 bands, 588 irreducible k-points): 23 s on 4 vCPUs (AMD EPYC).", "Together these used 18 vCPU-minutes."]}}